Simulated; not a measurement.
{"formula": "Ga2VCl8", "space_group": "C2/c", "property": "magnetic ordering temperature, exchange couplings and magnons", "method": {"name": "r²SCAN+U+rVV10 (U = 1 eV on V) fit to collinear orders' energies, with a classical Monte Carlo", "program": "The DFT code and UppASD 6.0.2", "known_error": "On oxides and fluorides with a U it was mostly too low, and came within a quarter of the measured ordering temperature for 7 of 9 in our first test but only 1 of 11 in a second, where it gave 0.1 to 2 times the measured one, and it was far too high for a ferromagnetic iodide."}, "notes": ["These values belong to the calculated collinear order, which may well not be the real one, and another order would have others.", "The couplings are from the energies of collinear orders, with the relaxed crystal held. 15 runs were made, in cells of up to 44 atoms. The k-meshes have 9 to 18 points.", "The model leaves out anisotropy, which can hold a collinear order against a small gain.", "The Curie–Weiss temperature is much rougher than an ordering temperature, and can have the wrong sign where couplings compete.", "A coupling's neighbours are the number of such pairs that an atom of its first site has, on average.", "With the same couplings, quantum spins S would have mean-field and Curie–Weiss temperatures (S + 1)/S times as large as these classical ones.", "With a U the couplings and magnons may still be too strong. Classical spins order too low, which can hide that in the temperature.", "The remaining notes are on the crystal's structure and ground state.", "In our tests on five chlorides and bromides, the gap in r²SCAN with a U was up to 1.5 eV too narrow.", "r²SCAN+U+rVV10 can choose the wrong magnetic order, or give one to a crystal that really has none."], "caution": "Some of these results are doubtful; see the notes after them.", "values": {"neel_temperature_K": null, "mean_field_temperature_K": null, "curie_weiss_temperature_K": -7.0, "model_keeps_the_order": false, "magnon_bandwidth_meV": null, "mean_spins_with_what_they_induce_μB": {"V": 3.0}, "chief_couplings": [{"pair": "V–V", "distance_Å": 5.86, "neighbours": 2, "spins": "opposed", "J_meV": -0.83}, {"pair": "V–V", "distance_Å": 7.25, "neighbours": 2, "spins": "opposed", "J_meV": -0.02}, {"pair": "V–V", "distance_Å": 7.44, "neighbours": 2, "spins": "opposed", "J_meV": -0.02}, {"pair": "V–V", "distance_Å": 7.46, "neighbours": 2, "spins": "parallel", "J_meV": -0.04}]}, "structure": {"cell": {"a": 16.984, "b": 7.465, "c": 11.709, "beta": 131.92}, "sites": [["Ga", "8f", 0.0903, 0.2572, 0.0367], ["V", "4e", 0, 1.0123, 0.25], ["Cl", "8f", 0.0718, 0.2264, 0.6913], ["Cl", "8f", 0.0886, 0.2564, 0.2236], ["Cl", "8f", 0.1594, 0.0095, 0.0298], ["Cl", "8f", 0.1666, 0.4949, 0.0532]], "relaxed_in": "r²SCAN+U+rVV10 (U = 1 eV on V)", "starting_structure": "a calculated one from the Alexandria database"}, "ground_state": {"method": "r²SCAN+U+rVV10", "program": "dft", "energy_above_hull_meV_per_atom": 0, "magnetic_order": "antiferromagnetic"}, "notes_on_the_results": {"notes": ["They are fitted to E = −Σ J e·e over pairs of unit vectors, so a positive J favours parallel spins. There are 6 couplings, out to 9.3 Å, which take in those of longer bonds. Of the couplings, 2 are too small to tell from none, and taken as none. The fit misses the energies by 0.00 meV per spin, where those energies span 1.8 meV per spin.", "All of one atom's couplings add up to: V +1.66 meV. In such a sum each counts as positive where it favours this order. In the model, parallel spins lie 1.7 meV per spin above this order, with the structure held.", "Cooled in UppASD, the model ends in a spiral or canted state, 0.05 meV per spin below this order. That gain is 5.4% of the cooled state's energy. In that state the V–V pairs at 7.25 Å that are opposed in this order have a mean cosine of −0.22, and the V–V pairs at 7.46 Å that are parallel in this order have a mean cosine of −0.90.", "In a classical Monte Carlo (UppASD) the cooled state orders at 1.7 K, against 6.8 K in mean field. Since that state isn't the collinear order that was calculated, neither of its temperatures is given as a value. In one direction its order has next to no stiffness, since its layers or chains are hardly coupled or since couplings cancel, and a lone layer or chain of such spins never quite orders. So the Monte Carlo's figure is only an estimate: the temperature at which the order spreads across the finite sample that was simulated, or across one of its layers. Whether and where the real crystal orders would depend on its anisotropy and on quantum fluctuations, which are left out."]}, "run_times": {"this_property": ["r²SCAN+U+rVV10 single point, 15 runs (spin-polarised): from 5 s (22 atoms, 18 k-points) to 38 s (44 atoms, 12 k-points) on 16 vCPUs, summing to 4.2 min.", "UppASD, classical Heisenberg Monte Carlo temperature scan with the model's ground state (2 spins and 8 couplings per cell, supercells of some thousands of spins): 18 s on 16 vCPUs (Intel Xeon).", "Together these used 73 vCPU-minutes."]}}